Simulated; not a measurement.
{"what": "The passage of one Pt atom through monolayer h-BN with no defect.", "series": ["Metals through monolayer h-BN with no defect (the metal changes)", "Pt through monolayer h-BN with no defect, under biaxial tension (the strain changes)", "Pt through openings in monolayer h-BN (the opening changes)", "Pt through sheets with no defect (the sheet changes)"], "method": "Plane-wave PAW DFT in our DFT code, with a smooth cutoff about 570 eV, Gaussian smearing of 0.01 eV, a dipole correction and a search for lower electronic states at each minimum and top. Structures, and every value that names no other method, are from r²SCAN+rVV10 on Γ alone, at its own lattice constant. The values of HSE06+rVV10, rev-vdW-DF2, RPBE are single points at those structures, and not their own minima or saddles. HSE06's rVV10 has our DFT code's own fitted damping. RPBE has no dispersion. VASP 6.6.1 repeated r²SCAN+rVV10's single points with its own PAW datasets, at 600 eV. The periodic cell is neutral, with one guest, and the sheet free-standing, with no substrate, metal film or field. Energies are static, with no zero-point or thermal terms, and with collinear spin and no spin–orbit coupling.", "search": "The learned potential PET-MAD-S 1.6 proposed the structures: it dropped the atom on up to ten spots of each face (or of one, where they're alike) and put it at 16 random places in the sheet, all within 2.3 Å of the cell's middle, and relaxed 2 ways through, of which 2 had their minima relaxed in DFT. The minima and tops given here were then relaxed in r²SCAN+rVV10, with every atom free and the cell fixed, the tops by a climbing elastic band. The atom was also dropped on any of the usual sites that those lacked in r²SCAN+rVV10 itself. The path is the lowest over all those hops, which may be joined through copies by symmetry. Hops that looked far lower than the highest weren't climbed. No path was tried on which the atom stays behind in place of one of the sheet's, so a lower route may exist.", "lab_check": "The barriers are unchecked, as we found no measured one for a metal's passage through a known opening. Against related measurements, mostly on supported sheets or bulk crystals, r²SCAN+rVV10 missed two of our marks. Taking a top under the free atom's energy plus 0.3 eV as passable, it gave 4 of 5 reported outcomes (3 of them inferred with DFT's help), but not the only one that was blocked, Au at bilayer silica. For K on graphene it gave a binding 46% (0.46 eV) stronger, and a height just over 7% lower, than those on graphite, against marks of 25% and 7%. It met our marks on 6 bond lengths in graphene's holes (1.2% off on average; 4 are EXAFS fits of N-doped carbon powders) and on adatoms' sites and magnetism (5 of 6 right, but not Co's site).", "known_errors": "The search can miss a lower path or minimum. A second one, with other random starts and twice the effort, moved 5 of 58 random cases' barriers by over 0.1 eV: one down by 0.4 eV (53%), and four up by 8 to 14%. Another learned potential led DFT to a barrier over 0.1 eV lower in 2 of 27 (by 4 to 5%), and to such a deeper minimum in 1 of 28 (by 7% of its binding). Cells about twice as large moved 10 barriers by 0.05 eV on average (1.5% of their mean, but 45% of the smallest), and their binding energies by up to 7%, though the cases that depend most on the k-mesh weren't among them. In 4 cases VASP, on the same structures, differed by up to 0.02 eV in the barrier (at most 8%) and up to 0.13 eV in the binding energy (29% of that one).", "definitions": "A minimum counts if the guest has pulled none of the sheet's atoms from its place, or else only where no other was found. A landing is the lowest such one that an atom dropped from that side relaxed into, which can lie within the sheet, or at which the proposed paths stopped at over 0.5 Å from the middle on that side, if the way from there has the same top. A barrier is the path's top over that landing, so it leaves out the energy to get away again afterwards. The binding energy is the free atom's and the empty sheet's, less that of the deepest minimum that counts, which needn't lie on the path. A height is over the sheet's middle plane, as that lies about the atom. The solid metal is fcc Pt.", "empty_sheet": {"cell": "B36N36", "unstrained_lattice_constant_A": 2.499, "faces_are_alike": true, "widest_straight_channel_radius_to_the_nuclei_A": 1.44, "buckling_A": 0.01, "cell_moment_muB": {"r²SCAN+rVV10": 0.0, "HSE06+rVV10": 0.0, "rev-vdW-DF2": 0.0, "RPBE": 0.0, "r²SCAN+rVV10 in VASP": 0.0}, "highest_filled_and_lowest_empty_level_from_the_upper_vacuum_eV": {"r²SCAN+rVV10": [-6.04, -0.83], "HSE06+rVV10": [-6.58, -1.03]}}, "free_atom_moment_muB": {"r²SCAN+rVV10": 2.0, "HSE06+rVV10": 2.0, "rev-vdW-DF2": 2.0, "RPBE": 2.0, "r²SCAN+rVV10 in VASP": 2.0}, "energies": {"barrier_from_above_eV": {"r²SCAN+rVV10": 5.78, "HSE06+rVV10": 6.11, "rev-vdW-DF2": 5.51, "RPBE": 5.25, "r²SCAN+rVV10 in VASP": 5.78}, "binding_energy_eV": {"r²SCAN+rVV10": 1.71, "HSE06+rVV10": 1.55, "rev-vdW-DF2": 1.78, "RPBE": 1.03, "r²SCAN+rVV10 in VASP": 1.68}, "top_over_the_free_atom_eV": {"r²SCAN+rVV10": 4.08, "HSE06+rVV10": 4.56, "rev-vdW-DF2": 3.72, "RPBE": 4.22, "r²SCAN+rVV10 in VASP": 4.1}, "deepest_minimum_over_the_solid_metal_eV": {"r²SCAN+rVV10": 4.4}, "top_over_the_solid_metal_eV": {"r²SCAN+rVV10": 10.19}}, "agreement": {"barrier_from_above": "The 4 functionals span 0.86 eV (15% of r²SCAN+rVV10's value), and agree on the sign.", "binding_energy": "The 4 functionals span 0.75 eV (44% of r²SCAN+rVV10's value), and agree on the sign.", "top_over_the_free_atom": "The 4 functionals span 0.84 eV (21% of r²SCAN+rVV10's value), and agree on the sign."}, "rates": {"about": "log₁₀ of the passages a second of an atom at the upper landing, by Arrhenius's law with an assumed, and not calculated, attempt frequency of 10¹³ per second. It leaves out getting away on the far side, and the atom's leaving by easier ways.", "at_100_C": {"r²SCAN+rVV10": -65.1, "HSE06+rVV10": -69.5, "rev-vdW-DF2": -61.4, "RPBE": -57.9, "spread_in_decades": 11.6}, "at_400_C": {"r²SCAN+rVV10": -30.3, "HSE06+rVV10": -32.7, "rev-vdW-DF2": -28.3, "RPBE": -26.3, "spread_in_decades": 6.4}}, "landing_from_above": {"height_A": 2.01, "nearest_neighbours_A": {"N": [2.0]}, "guest_hirshfeld_moment_muB": 0.0, "guest_bader_charge_e": -0.1, "largest_move_of_a_sheet_atom_A": 0.18, "cell_moment_muB": {"r²SCAN+rVV10": 0.0, "HSE06+rVV10": 0.0, "rev-vdW-DF2": 0.0, "RPBE": 0.0, "r²SCAN+rVV10 in VASP": 0.0}, "highest_filled_and_lowest_empty_level_from_the_upper_vacuum_eV": {"r²SCAN+rVV10": [-5.37, -3.27], "HSE06+rVV10": [-5.75, -2.87]}}, "top_of_the_path": {"height_A": -1.59, "nearest_neighbours_A": {"B": [2.0, 2.03], "N": [2.03]}, "guest_hirshfeld_moment_muB": 0.0, "guest_bader_charge_e": -0.18, "sheet_bonds_opened": ["B–N from 1.44 to 2.34 Å", "B–N from 1.44 to 2.77 Å"], "largest_move_of_a_sheet_atom_A": 2.01, "cell_moment_muB": {"r²SCAN+rVV10": 0.0, "HSE06+rVV10": 0.0, "rev-vdW-DF2": 0.0, "RPBE": 0.0, "r²SCAN+rVV10 in VASP": 0.0}, "highest_filled_and_lowest_empty_level_from_the_upper_vacuum_eV": {"r²SCAN+rVV10": [-4.74, -3.18], "HSE06+rVV10": [-5.42, -2.9]}, "energy_of_bending_the_sheet_alone_eV": 9.3}, "path": {"about": "From above to below, in r²SCAN+rVV10. Energies count from the landing from above, and the images' include the smearing's entropy.", "steps": [{"minimum_eV": 0.0, "height_A": 2.01, "nearest_neighbours_A": {"N": [2.0]}}, {"hop": "climbed", "top_eV": 5.78, "images_height_A": [2.01, 2.02, 2.07, 1.59, -0.42, -1.18, -1.59, -2.18, -2.01], "images_eV": [0.0, 0.0, 1.15, 5.04, 5.77, 5.47, 5.78, 0.59, 0.0], "images_cell_moment_muB": [0, 0, 0, 0, 0, 0, 0, 0, 0], "its_dips_relaxed": [{"minimum_eV": 5.39, "height_A": -1.3, "nearest_neighbours_A": {"B": [1.91, 2.05], "N": [2.01, 2.15]}}]}, {"minimum_eV": 0.0, "height_A": -2.01, "nearest_neighbours_A": {"N": [2.0]}}], "higher_paths_tops_eV": [7.48]}, "structures": {"about": "Cartesian positions in Å, from r²SCAN+rVV10, of the guest and of 24 of the sheet's atoms about its way.", "cell": [[14.996, 0.0, 0.0], [-7.498, 12.987, 0.0], [0.0, 0.0, 14.0]], "empty": ["B 0.00 1.44 0.00", "N 1.25 0.72 0.00", "B -1.25 3.61 0.00", "N 0.00 2.89 0.00", "B 2.50 -2.89 0.00", "B 1.25 -0.72 0.00", "N 2.50 -1.44 0.00", "B 2.50 1.44 0.00", "N 3.75 0.72 0.00", "B 1.25 3.61 0.00", "N 2.50 2.89 0.00", "B 3.75 -0.72 0.00", "N -3.75 0.72 0.00", "B -2.50 -2.89 0.00", "N -1.25 -3.61 0.00", "B -3.75 -0.72 0.00", "N -2.50 -1.44 0.00", "B -2.50 1.44 0.00", "N -1.25 0.72 0.00", "N -2.50 2.89 0.00", "B 0.00 -2.89 0.00", "N 1.25 -3.61 0.00", "B -1.25 -0.72 0.00", "N 0.00 -1.44 0.00"], "landing_from_above": ["Pt 0.00 -1.44 2.15", "B 0.00 1.45 0.04", "N 1.25 0.73 0.05", "B -1.25 3.61 -0.02", "N 0.00 2.89 -0.01", "B 2.50 -2.89 0.04", "B 1.28 -0.70 0.17", "N 2.51 -1.44 0.05", "B 2.50 1.45 0.01", "N 3.75 0.72 0.00", "B 1.25 3.61 -0.02", "N 2.50 2.89 -0.02", "B 3.76 -0.72 0.01", "N -3.75 0.72 0.02", "B -2.50 -2.89 0.05", "N -1.26 -3.62 0.07", "B -3.76 -0.72 0.02", "N -2.51 -1.44 0.06", "B -2.50 1.45 0.02", "N -1.25 0.73 0.06", "N -2.50 2.89 -0.01", "B 0.00 -2.92 0.18", "N 1.26 -3.62 0.06", "B -1.28 -0.70 0.17", "N 0.00 -1.44 0.15"], "top_of_the_path": ["Pt -0.06 -0.22 -2.14", "B -0.01 1.55 -0.12", "N 1.16 0.89 -0.55", "B -1.26 3.65 0.40", "N -0.02 2.95 0.23", "B 2.55 -2.98 -0.25", "B 1.38 -1.31 -1.30", "N 2.57 -1.57 -0.63", "B 2.44 1.49 -0.35", "N 3.70 0.73 -0.35", "B 1.25 3.65 0.15", "N 2.48 2.92 -0.05", "B 3.74 -0.72 -0.36", "N -3.77 0.74 0.15", "B -2.46 -2.86 -0.40", "N -1.24 -3.64 -0.47", "B -3.75 -0.69 -0.08", "N -2.49 -1.38 -0.41", "B -2.54 1.50 0.23", "N -1.30 0.83 -0.04", "N -2.52 2.92 0.44", "B 0.08 -3.15 -0.85", "N 1.29 -3.70 -0.24", "B -1.43 -0.45 -0.65", "N 0.40 -2.17 -1.83"]}, "run_times": ["relaxation with r²SCAN+rVV10 in our DFT code (2 atoms): 4 s on 8 vCPUs (AMD EPYC).", "starting structures, relaxed by the learned potential PET-MAD-S 1.6 (72 atoms): 69 s on 4 vCPUs (AMD EPYC).", "r²SCAN+rVV10 relaxations in our DFT code, with searches for lower electronic states, 9 runs (72 to 73 atoms): 25 to 428 s each on 16 vCPUs (AMD EPYC).", "a search for resting places and paths, by the learned potential PET-MAD-S 1.6 (73 atoms): 1,776 s on 8 vCPUs (AMD EPYC).", "r²SCAN+rVV10 climbing elastic band in our DFT code, with a search for lower electronic states at its top, 3 runs (73 atoms): 486 to 618 s each on 16 vCPUs (AMD EPYC).", "single points in our DFT code, with searches for lower electronic states, by r²SCAN+rVV10, rev-vdW-DF2, RPBE, 4 runs (1 to 73 atoms): 55 to 229 s each on 16 vCPUs (AMD EPYC).", "HSE06+rVV10 single point in our DFT code, started from r²SCAN+rVV10's, with searches for lower electronic states, 4 runs (1 to 73 atoms): 17 to 45 s each on one H200.", "single points in our DFT code, with searches for lower electronic states, by r²SCAN+rVV10 (72 atoms): 59 s on 16 vCPUs (AMD EPYC).", "r²SCAN+rVV10 relaxation of the solid metal in our DFT code (1 atoms): 10 s on 8 vCPUs (AMD EPYC)."]}